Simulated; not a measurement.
{"formula": "CuZnP2O7", "space_group": "P-1", "property": "orbital make-up of the electronic states", "method": {"name": "r²SCAN+U (U = 3 eV on Cu), with Löwdin's projections of the states", "program": "our DFT code", "known_error": "In our tests on eleven compounds of Cr to Ni, VASP's U, which acts on other orbitals than our DFT code's, gave the d states 1 to 9 points more of the valence edge, in one made the lowest empty state another band's, and moved the d states' centre up by up to 0.4 eV and the anion's p down by up to 0.6 in the five where those were compared, while another choice of orbitals often changes a share by 10 to 60% of itself."}, "notes": ["Our DFT code projects the states on free atoms' orbitals, made orthogonal by Löwdin's method, and our own script averages over energy, so counts and shares are approximate.", "A shell's centre is the mean energy of the middle 80% of its filled states, over all its element's atoms, and its marks are the means around their 10% and 90% points. Its count includes its share of the bonds, so a formally empty shell has one too.", "What a shell has below the lowest energy that is counted, as in the 2s bands of N, O and F, is left out, so its count can be short.", "In our tests against measurement (in arXiv:1505.05245 and arXiv:2007.11150), r²SCAN put the d states of Zn and Cd 1.6 to 3.2 eV too high.", "Energies are from the valence-band top, and states are counted down to −12 eV, or −17 for Zn 3d. A shell may have gaps between its marks, so its centre is a mean and needn't be a level. Weight in a distant band can pull a mark far out, and the centre too.", "The U lowers the filled states of the shell that it acts on and raises the empty ones, so these figures depend on its size.", "The shares of the highest filled and the lowest empty state are means over any states that are degenerate with them. Those within 0.3 eV can differ, since a flatter band nearby can outweigh that state.", "The rest of the states lies in shells that aren't named, such as most elements' outer s, or in no orbital, as between the atoms. Most metals' empty p shells aren't projected on, so their neighbours' counts and shares take in part of that weight.", "The remaining notes are on the crystal's structure and ground state.", "In our tests on ten oxides and oxychlorides of divalent Cu, the gap in r²SCAN with a U missed measured ones by 0.4 eV on average, and was from 1.0 too narrow to 0.4 too wide.", "r²SCAN+U can choose the wrong magnetic order, or give one to a crystal that really has none."], "caution": "The crystal's structure or ground state is in some doubt; see the notes after the results.", "structure": {"cell": {"a": 5.374, "b": 6.318, "c": 7.446, "alpha": 98.54, "beta": 88.33, "gamma": 108.12}, "sites": [["Cu", "2i", 0.2246, 0.1593, 0.3199], ["Zn", "2i", 0.1749, 0.6574, 0.8531], ["P", "2i", 0.2724, 0.197, 0.8812], ["P", "2i", 0.3184, 0.6895, 0.4094], ["O", "2i", 0.1028, 0.9518, 0.8225], ["O", "2i", 0.1041, 0.3507, 0.9265], ["O", "2i", 0.1447, 0.4519, 0.3334], ["O", "2i", 0.1949, 0.8686, 0.392], ["O", "2i", 0.4128, 0.6967, 0.6036], ["O", "2i", 0.417, 0.2723, 0.7013], ["O", "2i", 0.4635, 0.2146, 0.0307]], "relaxed_in": "r²SCAN+U (U = 3 eV on Cu)", "starting_structure": "a calculated one from the Materials Project"}, "values": {"filled_shells": {"Cu 3d": {"electrons_per_atom": 9.2, "centre_eV": -3.12, "lower_mark_eV": -5.4, "upper_mark_eV": -1.3}, "Zn 3d": {"electrons_per_atom": 10.0, "centre_eV": -3.72, "lower_mark_eV": -5.2, "upper_mark_eV": -1.8}, "P 3p": {"electrons_per_atom": 1.1, "centre_eV": -5.61, "lower_mark_eV": -9.4, "upper_mark_eV": -2.1}, "O 2p": {"electrons_per_atom": 5.1, "centre_eV": -3.2, "lower_mark_eV": -7.2, "upper_mark_eV": -0.6}}, "shares_within_0.3_eV_of_the_valence_band_top_percent": {"O 2p": 85, "Cu 3d": 7, "Zn 3d": 6, "the rest": 2}, "shares_within_0.3_eV_of_the_conduction_band_bottom_percent": {"Cu 3d": 71, "O 2p": 22, "P 3p": 1, "the rest": 6}, "shares_of_the_highest_filled_state_percent": {"O 2p": 83, "Zn 3d": 8, "Cu 3d": 7, "the rest": 2}, "shares_of_the_lowest_empty_state_percent": {"Cu 3d": 72, "O 2p": 20, "P 3p": 2, "the rest": 6}}, "ground_state": {"method": "r²SCAN+U", "program": "our DFT code", "energy_above_hull_meV_per_atom": 0, "magnetic_order": "antiferromagnetic"}, "notes_on_the_results": {"notes": ["The remaining notes are on the crystal's structure and ground state.", "The crystal's relaxation moved far from the starting structure.", "The electrons with a U may settle in several states, and this is the lowest that a search found in this cell."]}, "run_times": {"this_property": ["Our DFT code, r²SCAN+U single point with density of states (44 atoms, 45 k-points, 462-point k-mesh for the density of states, spin-polarised): 5.4 min on 16 vCPUs (Intel Xeon)."]}}